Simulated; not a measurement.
{"formula": "CoCrF5", "space_group": "Immm", "property": "magnetic ground state among collinear orders", "method": {"name": "r²SCAN+U (U = 2.3 eV on Co and 1 eV on Cr)", "program": "dft", "known_error": "On oxides and halides with a U in our tests, it told rightly whether a magnet has a net moment or is an antiferromagnet in 158 of 184, missed measured ordered moments by 0.3 μB on average, and gave an order to 10 of 11 that really have none. Its competing phases and elements may have used any of our builds. Put on one zero, their energies agreed within 0.13 meV per atom in nine of ten, but about one magnetic run in fifty ended in another state."}, "notes": ["The moments are spins alone, and a site's is that within a sphere whose radius is about 0.4 of its atom's shortest bond.", "A label such as F3 counts that element's sites, in the structure's order.", "In our tests on five chlorides and bromides, the gap in r²SCAN with a U was up to 1.5 eV too narrow. We have tested no fluoride, whose gap may be several eV too narrow."], "caution": "Some of these results are doubtful; see the notes after them.", "values": {"magnetic_order": "antiferromagnetic", "kind_of_order_is_decided_in_this_method": true, "net_moment_μB_per_formula_unit": 0.0, "site_moments_μB": {"Co": [2.59, -2.59], "Cr": [2.36, -2.36], "F3": [0.05, -0.05]}, "list_of_orders": [{"order": "the ground state's order (spins opposed in half of the Co–Cr pairs at 3.65 Å, all of the Cr–Cr pairs at 3.72 Å, none of the Co–Cr pairs at 3.82 Å and all of the Co–Co pairs at 6.27 Å)", "energy_meV_per_magnetic_atom": -17.9}, {"order": "spins opposed in half of the Co–Cr pairs at 3.65 Å, all of the Cr–Cr pairs at 3.72 Å, none of the Co–Cr pairs at 3.82 Å and none of the Co–Co pairs at 6.27 Å", "energy_meV_per_magnetic_atom": -17.7}, {"order": "spins opposed in half of the Co–Cr pairs at 3.65 Å, all of the Cr–Cr pairs at 3.72 Å, half of the Co–Cr pairs at 3.82 Å and none of the Co–Co pairs at 6.27 Å", "energy_meV_per_magnetic_atom": -16.0}, {"order": "spins opposed in half of the Co–Cr pairs at 3.65 Å, all of the Cr–Cr pairs at 3.72 Å, all of the Co–Cr pairs at 3.82 Å and all of the Co–Co pairs at 6.27 Å", "energy_meV_per_magnetic_atom": -13.7}, {"order": "Co opposed to Cr (spins opposed in all of the Co–Cr pairs at 3.65 Å, none of the Cr–Cr pairs at 3.72 Å, all of the Co–Cr pairs at 3.82 Å and none of the Co–Co pairs at 6.27 Å)", "energy_meV_per_magnetic_atom": -1.5}, {"order": "parallel spins", "energy_meV_per_magnetic_atom": 0}]}, "structure": {"cell": {"a": 3.707, "b": 6.271, "c": 7.643}, "sites": [["Co", "2a", 0, 0, 0], ["Cr", "2c", 0.5, 0.5, 0], ["F", "2d", 0.5, 0, 0.5], ["F", "4h", 0, 0.306, 0.5], ["F", "4i", 0, 0, 0.2513]], "relaxed_in": "r²SCAN+U (U = 2.3 eV on Co and 1 eV on Cr)", "starting_structure": "a calculated one from the Alexandria database"}, "ground_state": {"method": "r²SCAN+U", "program": "dft", "energy_above_hull_meV_per_atom": 68}, "notes_on_the_results": {"notes": ["By their coarse meshes of k-points, the list's energies can be several meV off.", "Another structure of this formula, one built by analogy in space group C2/c, lies 7 meV per atom below the crystal.", "Spins are opposed in half of the Co–Cr pairs at 3.64 Å and in all of the Co–Co pairs at 3.71 Å. The spins form alternating (110) layers, 3.2 Å apart. The pairs that F bridges at over 140° are Cr–F–Cr at 3.71 Å (180°), all opposed; and Co–F–Cr at 3.82 Å (180°), all parallel.", "This is the lowest state found from 11 collinear starts. The list's distances and energies, per Co or Cr atom, are from rougher runs with fewer k-points, on the structure relaxed from parallel spins. With the two compared states relaxed and with the full k-points, this state lies 18.1 meV per Co or Cr atom below parallel spins. The list leaves out further states, from −13.6 up.", "The electrons with a U may settle in several states, and this is the lowest that a search found in this cell."]}}